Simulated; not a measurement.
{"fragment": "SiH3N(CH3)2", "formula": "SiC2H9N", "covered_by": "PF3*, 3 in the cell, or 2.6 a nm²", "face": "NiSi(111)", "about": "Part of a network of reactions for the thermal atomic layer deposition of NiSi on itself. The slab was cut from the crystal at rev-vdW-DF2's lattice (a = 5.156, b = 3.364, c = 5.600 Å), and is 8.2 Å thick, with its lowest 57% of atoms held and Ni and Si outermost. In rev-vdW-DF2 it had the lowest surface energy, by only 1 to 3%, of 39 endings of 9 low-index faces that aren't polar, each in its smallest cell, at chemical potentials midway between those of the film's equilibria with its two neighbouring solids. In rev-vdW-DF2's tests of this slab with Cl, CO and an adatom, a finer k-mesh than the energies' moved an energy of adsorption by up to 0.01 eV (0.8%), a wider cell (where the site was the same) by 0.009 eV (0.7%), and more held layers by 0.03 eV (2.3%), where the percentages are of those energies' mean size.", "method": "Plane-wave PAW DFT in our DFT code. rev-vdW-DF2 made the structures and vibrations, from starts that learned potentials proposed, and r²SCAN+rVV10, optB88-vdW and RPBE are single points on those structures. optB88-vdW is close kin to rev-vdW-DF2, so their agreement shows little. RPBE has no dispersion, so it binds large fragments too weakly, to the slab and to each other. A star marks what is adsorbed. Energies are electronic, with no zero-point energy unless they say so. PET-MAD ran with D3 dispersion. The slab is Ni42Si48, with its lowest 51 atoms held, in a cell of 1.16 nm² by 27.5 Å, with a dipole correction. Its k-mesh is 2×2 shifted for structures and 3×3 shifted for energies, which are extrapolated from a Gaussian smearing of 0.2 eV. Each energy had a search for lower electronic states. rev-vdW-DF2's also tested for a magnet, and the other methods have spin only where it found one. In a bond or a structure the slab's atoms are marked (s) and the layer's (l), and z is from the slab's highest atom under the layer alone. Atoms count as bonded within 1.22 times the sum of their covalent radii plus 0.1 Å, and hollows of different stacking aren't told apart. Wavenumbers are with the slab held still, so by the reduced mass the stretch of a bond to one of its atoms is too low, by up to about half where that atom is much the lighter. The layer is held still too, so the stretch of a heavy atom's bond to one of its light atoms can be several times too low. The layer's copies are spectators, and whatever the equation names is added to them. Every structure has that same count, which stay whole on the slab but are arranged anew, and its energy is taken against the layer alone, as its own search arranged it, which needn't be the lowest way. What is added can squeeze the spectators into the rest of a small cell, which can cost more than on a wide face at this coverage. Only a metal atom that is added, bare or in a complex, may bond to spectators, and not if one of its ligands is their like. Any other bond to one counts as another species, and so as another step. Whether such a layer would form, or last at a process's temperature, isn't tested here.", "the_layer_alone_in_rev-vdW-DF2": {"copies_by_their_bonds": {"P to 1 Ni": 3}}, "known_errors": ["Against 9 binding energies of H, O and small molecules on Ru, Rh and Ir, derived from measurements, the mean absolute error was 0.33 eV (29% of the mean size) in rev-vdW-DF2, 0.49 (43%) in r²SCAN+rVV10, 0.33 (29%) in optB88-vdW and 0.29 (25%) in RPBE. In rev-vdW-DF2, all of them were too strong. RPBE's error is mostly that of NH₃ and two alkanes, which it binds too weakly or not at all. In rev-vdW-DF2, 7 differences between them of over 0.2 eV (0.61 on average) were 25% off, and 100% had the right sign. So rev-vdW-DF2 missed our pass mark (0.2 eV and 25%, with differences under 50% off and 85% right in sign). Trends between faces are barely tested. No measured case had a halogen, a precursor or a large ligand, or was on Mo or a compound.", "That check is of clean faces. Among spectators only two values were checked, water's binding among O on Ru and CO's barrier to burning among O on Rh (with 0.44 of a layer, against the measured 0.5), and the mean absolute error was 0.18 eV (20% of the mean size) in rev-vdW-DF2, 0.33 (37%) in r²SCAN+rVV10, 0.18 (21%) in optB88-vdW and 0.27 (30%) in RPBE. These are too few for a pass.", "A lower arrangement may exist. A fragment that is no step's reactant has seldom had such a start.", "Of 161 random states and tops on covered faces, a search twice as long from another seed found one lower by over 0.1 eV for 29 (18%), by 1.12 eV at most, and only a higher one for 25. It found one for 1 of the 2 that had none.", "In 14 random cases with no spin in the narrower cells, VASP's r²SCAN+rVV10 gave the saddles' heights over their two ends within 0.008 eV of this program's on average (1.0% of their mean size), and 0.04 eV at worst."], "search": "The learned potential PET-MAD relaxed 56 starts, and then 72 changes to the lowest. The starts brought the free molecule down onto the layer or into a hole in it, or took its poses from the clean face, so a lower form may lie behind a barrier. Another learned potential relaxed the lowest again. DFT relaxed 6 of the proposed structures.", "reaction": "SiH3N(CH3)2(g) → SiH3N(CH3)2*", "its_energy_eV": {"covered": {"rev-vdW-DF2": -1.19, "r²SCAN+rVV10": -1.42, "optB88-vdW": -1.19, "RPBE": 0.41, "range": "1.83 eV, 174% of their mean size (0.23 eV without RPBE)", "signs": "differ, but only by RPBE's"}, "clean": {"rev-vdW-DF2": -1.21, "r²SCAN+rVV10": -1.4, "optB88-vdW": -1.24, "RPBE": -0.09}}, "rise_from_the_clean_face_eV": {"rev-vdW-DF2": 0.02, "r²SCAN+rVV10": -0.03, "optB88-vdW": 0.04, "RPBE": 0.49, "range": "0.52 eV, 359% of their mean size (0.07 eV without RPBE)", "signs": "too near zero to tell"}, "entrance": "PET-MAD pressed the molecule through the layer onto the slab and lifted it off in several ways, and DFT relaxed only the highest point of the lowest one or two, with the height of its centre held and springs that keep its bonds from stretching far, which can raise it. A point whose layer then moved by over 0.8 Å is passed over, so the easiest way in may be lower. It lay 4.6 Å from the slab, and at -0.15 eV against the free molecule in rev-vdW-DF2. So no clear barrier over the gas was seen, but the potential may hide one further in. The layer moved by up to 0.3 Å in that relaxation, so a point further in may lie higher.", "in_rev-vdW-DF2": {"bonded": "N to 1 Si; Si to 1 Ni and 1 Si; H to 1 Ni", "bonded_on_the_clean_face": "N to 1 Si", "bonds_to_the_slab_Å": {"N5–Si(s)": [1.95], "Si10–Ni(s)": [2.28], "Si10–Si(s)": [2.8], "H12–Ni(s)": [1.54]}, "own_bonds_Å": {"C1–N5": 1.49, "N5–C6": 1.49, "N5–Si10": 1.88, "Si10–H11": 1.5, "Si10–H12": 1.75, "Si10–H13": 1.5}, "bader_charge_e": -0.06, "bader_charges_e": {"C1": 0.28, "N5": -1.53, "C6": 0.27, "Si10": 2.28}, "work_function_eV": {"the_layer_alone": 5.04, "with_it": 4.56}, "to_the_nearest_spectators_Å": ["H3–F(l) 2.36", "H12–P(l) 2.83", "H8–P(l) 3.07"], "structure_Å": "C1 0.00 0.00 2.64; H2 -0.64 0.88 2.51; H3 0.98 0.20 2.20; H4 0.11 -0.22 3.71; N5 -0.62 -1.17 1.96; C6 -1.97 -1.40 2.54; H7 -1.89 -1.59 3.62; H8 -2.58 -0.50 2.38; H9 -2.45 -2.27 2.07; Si10 0.47 -2.70 2.01; H11 0.16 -3.33 3.33; H12 -0.72 -3.74 1.25; H13 1.86 -2.14 2.13; Si(s) -0.64 -1.08 0.01; Ni(s) -0.04 -3.42 -0.09; F(l) 2.08 2.14 2.99; P(l) -2.78 -5.58 1.89; P(l) -5.62 -0.17 2.11"}, "notes": ["SiH3N(CH3)2* is bound differently on the clean face (N to 1 Si), so the two faces' values are of unlike states."], "doubts": ["Some of these results are doubtful; see the notes after them."], "notes_on_the_results": {"doubts": ["In rev-vdW-DF2 1 of 6 starts of SiH3N(CH3)2* didn't stay as they were. The lowest of those bonded to a spectator, or changed or pushed off one, 0.47 eV below the given state, which may be short-lived.", "In rev-vdW-DF2 1 of 5 starts of SiH3N(CH3)2* on the clean face didn't stay as they were. The lowest of those became SiH2N(CH3)2* + H*, 0.48 eV below the given state, which may be short-lived.", "On PET-MAD 13 of 112 starts of SiH3N(CH3)2* on the clean face broke up, so it may split as it lands. Its state is only the lowest that stayed whole."]}, "run_times": ["a search for a fragment's layers with the learned potential PET-MAD (126 atoms): 3,081 s on 16 vCPUs (AMD EPYC).", "anneals by molecular dynamics, and relaxations with a learned potential, and not DFT (102 atoms): 28 s on one shared H100.", "relaxations with a learned potential, and not DFT, 2 runs (102 to 115 atoms): 2 to 3 s each on one shared H100.", "rev-vdW-DF2 relaxation of a slab in our DFT code, 11 runs (102 to 115 atoms): 90 to 669 s each on 16 vCPUs (AMD EPYC, Intel Xeon).", "rev-vdW-DF2 single point on a slab in our DFT code, with a search for lower electronic states, 7 runs (102 to 115 atoms): 22 to 753 s each on 16 vCPUs (AMD EPYC, Intel Xeon).", "a search for a fragment's poses with the learned potential PET-MAD (103 atoms): 1,214 s on 16 vCPUs (AMD EPYC).", "a search for a fragment's poses among spectators with the learned potential PET-MAD (115 atoms): 1,708 s on 16 vCPUs (AMD EPYC).", "r²SCAN+rVV10 single point on a slab in our DFT code, with a search for lower electronic states, 4 runs (102 to 115 atoms): 151 to 572 s each on 16 vCPUs (AMD EPYC, Intel Xeon).", "optB88-vdW single point on a slab in our DFT code, with a search for lower electronic states, 4 runs (102 to 115 atoms): 77 to 190 s each on 16 vCPUs (AMD EPYC, Intel Xeon).", "RPBE single point on a slab in our DFT code, with a search for lower electronic states, 4 runs (102 to 115 atoms): 43 to 195 s each on 16 vCPUs (AMD EPYC, Intel Xeon).", "rev-vdW-DF2 force constants of an adsorbate by finite differences in our DFT code, 3 runs (115 atoms): 598 to 1,919 s each on 16 vCPUs (Intel Xeon).", "rev-vdW-DF2 relaxation with a molecule's height held in our DFT code, with the learned potential PET-MAD choosing the steps, 2 runs (115 atoms): 230 to 236 s each on 16 vCPUs (AMD EPYC, Intel Xeon)."]}